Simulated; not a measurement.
{"series": "Al(C2H5)3I* + TiI3* → Al(C2H5)2I* + Ti(C2H5)I3*, on the clean faces of conductors", "what_changes": "the face", "about": "These values are gathered from the members' own records, and the series may have further members that aren't given here. A pair of members is compared in the methods that have both. The methods disagree on it if two put it in opposite orders, each by more than any stated margin, and it's otherwise too close to tell if one is within that margin. Signs are counted likewise. A percentage is null where the mean size is within the margin. Agreement between methods doesn't show that they're right.", "quantities": [{"quantity": "the reaction's energy, in eV", "methods_and_checks": ["Plane-wave PAW DFT. rev-vdW-DF2 made the structures and vibrations, from starts that learned potentials proposed, and r²SCAN+rVV10, optB88-vdW and RPBE are single points on those structures. optB88-vdW is close kin to rev-vdW-DF2, so their agreement shows little, and RPBE has no dispersion, so it binds large fragments too weakly. A star marks what is adsorbed. Each fragment is alone in its cell on a clean face, where a film that grows is crowded and rough. Energies are electronic, with no zero-point energy unless they say so. Against 9 binding energies of H, O and small molecules on Ru, Rh and Ir, derived from measurements, the mean absolute error was 0.33 eV (29% of the mean size) in rev-vdW-DF2, 0.49 (43%) in r²SCAN+rVV10, 0.33 (29%) in optB88-vdW and 0.29 (25%) in RPBE. In rev-vdW-DF2, all of them were too strong. RPBE's error is mostly that of NH₃ and two alkanes, which it binds too weakly or not at all. In rev-vdW-DF2, 7 differences between them of over 0.2 eV (0.61 on average) were 25% off, and 100% had the right sign. So rev-vdW-DF2 missed our pass mark (0.2 eV and 25%, with differences under 50% off and 85% right in sign). Trends between faces are barely tested. No measured case had a halogen, a precursor or a large ligand, or was on Mo or a compound. In all 26 whole reactions that were checked against tabulated enthalpies (of metal halides, carbonyls and RuO₄), all four methods put the way from the gaseous precursor to the film too far uphill, by a mean 1.6 to 1.9 eV a molecule (47% to 57% of the mean size). Their spread doesn't show this error, and how it's shared among the steps is unknown."], "members": [{"member": "Al₃Ti(110)", "note": "Ti(C2H5)I3* has a moment in r²SCAN+rVV10 that differs from rev-vdW-DF2's by over 2 μB, so that energy may include the slab's own magnetism.", "rev-vdW-DF2": -0.37, "r²SCAN+rVV10": -0.39, "optB88-vdW": -0.26, "RPBE": -0.03}, {"member": "γ-TiAl(110)", "rev-vdW-DF2": -0.53, "r²SCAN+rVV10": -0.68, "optB88-vdW": -0.39, "RPBE": -0.05}], "agreement": {"margin": 0.05, "all methods but RPBE": {"on_each_member's_sign": {"agree": 2, "disagree": 0}, "on_each_pair's_order": {"agree": 1, "disagree": 0}}, "all methods": {"on_each_member's_sign": {"agree": 0, "disagree": 0, "too_close_to_tell": 2}, "on_each_pair's_order": {"agree": 0, "disagree": 0, "too_close_to_tell": 1}}, "r²SCAN+rVV10 against rev-vdW-DF2": {"on_each_member's_sign": {"agree": 2, "disagree": 0}, "on_each_pair's_order": {"agree": 1, "disagree": 0}, "mean_difference": -0.085, "mean_absolute_difference_as_percent_of_the_mean_size": 18.9, "mean_absolute_difference_in_changes_between_members_as_percent_of_their_mean_size": 81.2}, "optB88-vdW against rev-vdW-DF2": {"on_each_member's_sign": {"agree": 2, "disagree": 0}, "on_each_pair's_order": {"agree": 1, "disagree": 0}, "mean_difference": 0.125, "mean_absolute_difference_as_percent_of_the_mean_size": 27.8, "mean_absolute_difference_in_changes_between_members_as_percent_of_their_mean_size": 18.8}, "RPBE against rev-vdW-DF2": {"on_each_member's_sign": {"agree": 0, "disagree": 0, "too_close_to_tell": 2}, "on_each_pair's_order": {"agree": 0, "disagree": 0, "too_close_to_tell": 1}, "mean_difference": 0.41, "mean_absolute_difference_as_percent_of_the_mean_size": 91.1, "mean_absolute_difference_in_changes_between_members_as_percent_of_their_mean_size": 87.5}}}, {"quantity": "the barrier, as the rise from the reactants to the highest of them, the top and the products, in eV", "methods_and_checks": ["Plane-wave PAW DFT. rev-vdW-DF2 made the structures and vibrations, from starts that learned potentials proposed, and r²SCAN+rVV10, optB88-vdW and RPBE are single points on those structures. optB88-vdW is close kin to rev-vdW-DF2, so their agreement shows little, and RPBE has no dispersion, so it binds large fragments too weakly. A star marks what is adsorbed. Each fragment is alone in its cell on a clean face, where a film that grows is crowded and rough. Energies are electronic, with no zero-point energy unless they say so. Against 15 barriers of small molecules on Ru, Rh, Ir and NiAl, derived from measurements (three are those of functionals that match molecular beams, one of them RPBE), the mean absolute error was 0.41 eV (46% of the mean size) in rev-vdW-DF2, 0.50 (55%) in r²SCAN+rVV10, 0.35 (39%) in optB88-vdW and 0.16 (18%) in RPBE. On average rev-vdW-DF2 put the 7 from the gas 0.56 eV (77%) too low, the 5 splittings on the surface 0.29 eV (31%) too low and the 3 recombinations 0.28 eV (22%) too high. In rev-vdW-DF2, 29 differences between them of over 0.2 eV (0.87 on average) were 58% off, and 86% had the right sign. So rev-vdW-DF2 missed our pass mark (0.2 eV and 25%, with differences under 50% off and 85% right in sign). RPBE met it. Trends between faces are barely tested. No measured case had a halogen, a precursor or a large ligand, or was on Mo or a silicide. In all 26 whole reactions that were checked against tabulated enthalpies (of metal halides, carbonyls and RuO₄), all four methods put the way from the gaseous precursor to the film too far uphill, by a mean 1.6 to 1.9 eV a molecule (47% to 57% of the mean size). Their spread doesn't show this error, and how it's shared among the steps is unknown."], "members": [{"member": "Al₃Ti(110)", "note": "Ti(C2H5)I3* has a moment in r²SCAN+rVV10 that differs from rev-vdW-DF2's by over 2 μB, so that energy may include the slab's own magnetism. The top has a moment in r²SCAN+rVV10 that differs from rev-vdW-DF2's by over 2 μB, so that energy may include the slab's own magnetism. ", "rev-vdW-DF2": 0.58, "r²SCAN+rVV10": 0.64, "optB88-vdW": 0.54, "RPBE": 0.88}, {"member": "γ-TiAl(110)", "note": "On the lowest proposed path DFT couldn't converge this step's saddle, so the barrier is only an estimate, which may be too high or too low. The top has a moment, but r²SCAN+rVV10 would make the whole slab a magnet. So that method ran without spin, and its energy includes rev-vdW-DF2's change with spin, of -0.00 eV. The top has a moment in RPBE that differs from rev-vdW-DF2's by over 2 μB, so that energy may include the slab's own magnetism. The top had the program's warning on its electronic state: unconfirmed state.", "rev-vdW-DF2": 0.32, "r²SCAN+rVV10": 0.3, "optB88-vdW": 0.35, "RPBE": 0.62}], "agreement": {"margin": 0.05, "all methods but RPBE": {"on_each_member's_sign": {"agree": 2, "disagree": 0}, "on_each_pair's_order": {"agree": 1, "disagree": 0}}, "all methods": {"on_each_member's_sign": {"agree": 2, "disagree": 0}, "on_each_pair's_order": {"agree": 1, "disagree": 0}}, "r²SCAN+rVV10 against rev-vdW-DF2": {"on_each_member's_sign": {"agree": 2, "disagree": 0}, "on_each_pair's_order": {"agree": 1, "disagree": 0}, "mean_difference": 0.02, "mean_absolute_difference_as_percent_of_the_mean_size": 8.9, "mean_absolute_difference_in_changes_between_members_as_percent_of_their_mean_size": 30.8}, "optB88-vdW against rev-vdW-DF2": {"on_each_member's_sign": {"agree": 2, "disagree": 0}, "on_each_pair's_order": {"agree": 1, "disagree": 0}, "mean_difference": -0.005, "mean_absolute_difference_as_percent_of_the_mean_size": 7.8, "mean_absolute_difference_in_changes_between_members_as_percent_of_their_mean_size": 26.9}, "RPBE against rev-vdW-DF2": {"on_each_member's_sign": {"agree": 2, "disagree": 0}, "on_each_pair's_order": {"agree": 1, "disagree": 0}, "mean_difference": 0.3, "mean_absolute_difference_as_percent_of_the_mean_size": 66.7, "mean_absolute_difference_in_changes_between_members_as_percent_of_their_mean_size": 0.0}}}]}